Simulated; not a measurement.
{"formula": "GeN2", "space_group": "Pa-3", "property": "Seebeck coefficient against doping and temperature", "of": {"carriers": "electrons"}, "method": {"name": "Boltzmann equation at a constant relaxation time, on r²SCAN's bands with spin–orbit coupling", "program": "The DFT code and BoltzTraP2 26.3.1"}, "notes": ["BoltzTraP2 interpolated the bands from 282 k-points that symmetry leaves distinct, and misses further points near the edges by about 2 meV.", "Each mass is that of one parabolic band with as many electrons and the same conductivity or Seebeck coefficient.", "While one sign of carrier conducts, the coefficient depends on how the relaxation time changes with energy, and not on its length. The second set of values has scattering in proportion to the density of states, which in doped crystals missed measurements by more, nearly always falling short, and sometimes had the wrong sign.", "Doping only moves the Fermi level in the static crystal's bands, which is crude at 10²¹ per cm³. Phonon drag and polarons are left out, and whether the crystal can be so doped or so heated isn't calculated.", "The remaining notes are on the crystal's structure and ground state.", "The gap in r²SCAN is typically 20 to 30% too narrow, by our tests."], "caution": "Some of these results are doubtful; see the notes after them.", "values": {"net_doping_per_cm3": [1e+18, 1e+19, 1e+20, 1e+21], "seebeck_coefficient_microvolt_per_K": {"300 K": [-594, -396, -207, -67], "600 K": [-687, -489, -294, -123], "900 K": [-744, -545, -349, -167]}, "seebeck_coefficient_with_scattering_by_density_of_states_microvolt_per_K": {"300 K": [-540, -343, -159, -32], "600 K": [-628, -430, -236, -68], "900 K": [-680, -482, -286, -106]}, "conductivity_over_relaxation_time_1e18_per_ohm_m_s": {"300 K": [0.051, 0.51, 5.0, 44], "600 K": [0.046, 0.46, 4.6, 41], "900 K": [0.041, 0.41, 4.1, 37]}, "fermi_level_above_the_conduction_band_bottom_eV": {"300 K": [-0.11, -0.05, 0.01, 0.15], "600 K": [-0.29, -0.17, -0.04, 0.13], "900 K": [-0.48, -0.3, -0.12, 0.09]}, "conductivity_mass_in_electron_masses": {"300 K": [0.55, 0.55, 0.56, 0.63], "600 K": [0.61, 0.61, 0.61, 0.69], "900 K": [0.68, 0.68, 0.69, 0.76]}, "seebeck_mass_in_electron_masses": {"300 K": [2.2, 2.2, 2.2, 2.3], "600 K": [2.2, 2.2, 2.3, 2.3], "900 K": [2.3, 2.3, 2.3, 2.4]}, "highest_power_factor_over_relaxation_time_1e10_W_per_m_K2_s": {"300 K": 24, "600 K": 63, "900 K": 100}, "doping_at_that_power_factor_per_cm3": {"300 K": 3e+20, "600 K": 7e+20, "900 K": 1e+21}, "seebeck_coefficient_at_that_power_factor_microvolt_per_K": {"300 K": -135, "600 K": -145, "900 K": -167}, "gap_of_these_bands_eV": 2.97}, "structure": {"cell": {"a": 4.678}, "sites": [["Ge", "4a", 0, 0, 0], ["N", "8c", 0.4103, 0.4103, 0.4103]], "relaxed_in": "r²SCAN", "starting_structure": "a calculated one from the Open Quantum Materials Database"}, "ground_state": {"method": "r²SCAN", "program": "dft", "energy_above_hull_meV_per_atom": 325, "magnetic_order": "none"}, "notes_on_the_results": {"notes": ["The bands have a gap of 2.97 eV, against a gap of 2.97 eV without spin–orbit coupling.", "Within 0.3 eV of their bottom, the conduction bands have minima at a point near k = (0.24, 0.24, 0.24) (8 valleys). Here k is in the reciprocal axes of the conventional cell. Valleys with a barrier of under 15 meV between them count as one.", "The highest power factor is sought among the dopings of 10¹⁷ to 10²¹ per cm³ that give the coefficient the carriers' own sign, and leave the Fermi level within 0.5 eV of the gap. At 900 K it is still rising at one of those limits."], "on_the_method": {"known_error": "In our only tests with gaps over 1 eV in r²SCAN, on three oxides and TiCoSb, whose gaps reach 2.2 eV, it fell short of all 14 measured coefficients, typically by a third."}}, "run_times": {"this_property": ["r²SCAN+SOC single point with band energies, 3 runs (12 atoms, 5×5×5 k-mesh): from 8 s (bands at 35 k-points) to 15 s (bands at 142 k-points) on 16 vCPUs, summing to 34 s.", "r²SCAN+SOC single point with band energies (12 atoms, 5×5×5 k-mesh, bands at 6 k-points): 13 s on 4 vCPUs (AMD EPYC).", "BoltzTraP2, band interpolation and Boltzmann transport (12 atoms, 9 bands, 282 irreducible k-points): 19 s on 4 vCPUs (AMD EPYC).", "BoltzTraP2, band interpolation and search for valleys (12 atoms, 9 bands, 282 irreducible k-points): 13 s on 4 vCPUs (AMD EPYC).", "Together these used 12 vCPU-minutes."]}}